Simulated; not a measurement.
{"formula": "Sc2S2IBr", "space_group": "Pmm2", "property": "Bader charges", "method": {"name": "r²SCAN+rVV10, with Bader's analysis of the density", "program": "our DFT code", "known_error": "In our tests on over 100 crystals, our DFT code's and VASP's mean charges of an element differed by 0.01 e in the median, and by about 0.3 e at most, in perchlorates, where our DFT code's match a calculation with all the electrons."}, "notes": ["A Bader charge is not an oxidation state: in a salt it's usually smaller, and in an alloy it also counts how the atoms share the space.", "Our own script averages the atoms' charges, and gives any maximum of the density on a bond between two like atoms of a non-metal or metalloid to those atoms.", "The values leave out spin–orbit coupling.", "The remaining notes are on the crystal's structure and ground state.", "The gap in r²SCAN+rVV10 is typically 20 to 30% too narrow, by our tests.", "With spin–orbit coupling a gap in r²SCAN+rVV10 is usually too narrow, so it needn't be nearer the real one than the gap without."], "structure": {"cell": {"a": 3.828, "b": 5.082, "c": 8.449}, "sites": [["Sc", "1a", 0, 0, 0], ["Sc", "1d", 0.5, 0.5, 0.2396], ["S", "1b", 0, 0.5, 0.0358], ["S", "1c", 0.5, 0, 0.2048], ["I", "1b", 0, 0.5, 0.4912], ["Br", "1c", 0.5, 0, 0.7801]], "relaxed_in": "r²SCAN+rVV10", "starting_structure": "a calculated one from the Open Quantum Materials Database"}, "values": {"mean_charges_e": {"Sc": 1.87, "S": -1.26, "I": -0.57, "Br": -0.66}, "mean_basin_volumes_Å3": {"Sc": 10.3, "S": 29.1, "I": 47.4, "Br": 38.2}}, "ground_state": {"method": "r²SCAN+rVV10", "program": "our DFT code", "energy_above_hull_meV_per_atom": 3, "magnetic_order": "none"}, "run_times": {"this_property": ["Our DFT code, r²SCAN+rVV10 single point with Bader charges (6 atoms, 240 k-points): 24 s on 4 vCPUs (Intel Xeon)."]}}